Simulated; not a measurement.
{"formula": "Ba2Lu2O5", "space_group": "Ima2", "property": "refractive index and optical absorption", "method": {"name": "r²SCAN by independent particles, moved to HSE06's gap, without excitons, local fields, phonons or spin–orbit coupling", "program": "dft", "known_error": "In our tests on 54 crystals with direct gaps over 1.2 eV, it missed the refractive index measured below the gap by 3% on average, while Abbe numbers were about a quarter too high, and absorption near the edge was often only half the measured."}, "notes": ["r²SCAN puts lutetium's filled 4f level too high, so it may form the valence top here or mix into it, where a real crystal's doesn't.", "The onsets share the error of HSE06's gap. In our tests on 150 semiconductors to which it gave 1 to 4 eV, HSE06 missed the measured gap by 0.3 eV on average, and was up to about 1 eV too narrow in ionic ones.", "The remaining notes are on the crystal's structure and ground state.", "The gap in r²SCAN is typically 20 to 30% too narrow, by our tests."], "caution": "The crystal's structure or ground state is in some doubt; see the notes after the results.", "values": {"refractive_index_at_long_wavelengths": 1.9, "electronic_permittivity": 3.63, "refractive_index_at_589_nm": 1.94, "refractive_index_at_589_nm_by_polarisation": {"along a": 1.94, "along b": 1.94, "along c": 1.93}, "birefringence_at_long_wavelengths": 0.015, "birefringence_at_589_nm": 0.016, "abbe_number": 39, "onset_of_direct_absorption_at_1_per_μm_eV": 4.57, "onset_above_band_gap_eV": 0.77, "onset_of_direct_absorption_at_10_per_μm_eV": 5.95, "direct_absorption_at_589_nm_per_μm": 0, "efficiency_of_an_ideal_solar_cell_0.5_μm_thick_by_direct_absorption_percent": 0.0}, "structure": {"cell": {"a": 16.551, "b": 6.312, "c": 6.132}, "sites": [["Ba", "8c", 0.1071, 0.0222, 0], ["Lu", "4a", 0, 0, 0.4933], ["Lu", "4b", 0.25, 0.5691, 0.0316], ["O", "4b", 0.25, 0.6412, 0.3652], ["O", "8c", 0.0113, 0.7456, 0.2461], ["O", "8c", 0.1373, 0.0642, 0.4721]], "relaxed_in": "r²SCAN", "starting_structure": "a calculated one from the Open Quantum Materials Database"}, "ground_state": {"method": "r²SCAN", "program": "dft", "energy_above_hull_meV_per_atom": 36, "magnetic_order": "none"}, "notes_on_the_results": {"notes": ["Every transition is moved up by 1.19 eV, which makes the least direct gap 3.80 eV, as in HSE06. That is also its band gap.", "The transition across r²SCAN's least direct gap, at Γ, is weak: its Kane energy 2|p|²/m is 0.13 eV, as a mean over polarisations (0.00 along a, 0.00 along b and 0.39 along c). No transition at that point up to 3.0 eV higher has a mean Kane energy of 1 eV.", "Direct absorption that is under 1 per μm, but can still matter in a thick piece, begins at the least direct gap of 3.80 eV.", "Some polarisation reaches 1 per μm at 4.09 eV, and at 5.01 eV all of them do, a spread of 0.92 eV. By axis, it is first reached at 4.55 eV along a, 4.09 eV along b and 5.01 eV along c.", "Up to 11 eV, the mean ε₂, smoothed, has peaks of 4.9 at 8.2 eV and 4.9 at 9.2 eV.", "The remaining notes are on the crystal's structure and ground state.", "Another structure of this formula, one built by analogy in space group Pbam, lies 6 meV per atom below the crystal."]}, "run_times": {"this_property": ["HSE06 single point (18 atoms, 32 k-points): 81 s on 16 vCPUs (AMD EPYC).", "r²SCAN single point with independent-particle optics, 2 runs (18 atoms, 64 k-points): 39 s (1 k-point for the optics, 72 empty bands) and 10 min (104 empty bands) on 4 vCPUs (AMD EPYC).", "Together these used 65 vCPU-minutes."]}}